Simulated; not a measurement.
{"formula": "PbTe2", "space_group": "Pa-3", "property": "Seebeck coefficient against doping and temperature", "of": {"carriers": "electrons"}, "method": {"name": "Boltzmann equation at a constant relaxation time, on HSE06's bands with spin–orbit coupling, as our own script fitted them to its levels and r²SCAN's", "program": "The DFT code and BoltzTraP2 26.3.1", "known_error": "In our tests on five undoped semimetals at 300 K, it had the wrong sign in two, and missed the measured coefficients by 8 to 79 μV/K, while it gave another, Fe₂VAl, a false gap of about 1 eV. In later tests with the DFT code on ScAs and WSi₂, whose bands overlap by over 1 eV, it had the right signs, and missed their small coefficients by up to 7 μV/K. In our tests on 16 doped crystals with gaps under 1 eV in r²SCAN, it missed 66 measured coefficients by 20 μV/K in the median, and nine in ten by under 70. The valence and conduction bands come so close near the Fermi level that the interpolation may not follow them, which our checks wouldn't show. That can put the mean conductivities about 10% off, the first set's mean coefficients about 10% or 10 μV/K, whichever is more, and the other values perhaps further."}, "notes": ["Each mass is that of one parabolic band with as many electrons and the same conductivity or Seebeck coefficient. Those are of the electrons alone, and count the undoped crystal's own among them.", "While one sign of carrier conducts, the coefficient depends on how the relaxation time changes with energy, and not on its length. The second set of values has scattering in proportion to the density of states, which in doped crystals missed measurements by more, nearly always falling short, and sometimes had the wrong sign.", "The highest power factor is sought among the dopings of 10¹⁷ to 10²¹ per cm³ that give the coefficient the carriers' own sign, and leave the Fermi level within 0.5 eV of the gap.", "Doping only moves the Fermi level in the static crystal's bands, which is crude at 10²¹ per cm³. Phonon drag and polarons are left out, and whether the crystal can be so doped or so heated isn't calculated.", "The remaining notes are on the crystal's structure and ground state.", "Without spin–orbit coupling, the gap in r²SCAN+rVV10 of a compound of Pb, Bi or Po can be far wider than the real one, as it is in PbTe and Bi₂Te₃.", "With spin–orbit coupling a gap in r²SCAN+rVV10 is usually too narrow, so it needn't be nearer the real one than the gap without."], "caution": "Some of these results are doubtful; see the notes after them.", "structure": {"cell": {"a": 7.683}, "sites": [["Pb", "4a", 0, 0, 0], ["Te", "8c", 0.3964, 0.3964, 0.3964]], "relaxed_in": "r²SCAN+rVV10", "starting_structure": "a calculated one from the Alexandria database"}, "values": {"net_doping_per_cm3": [1e+18, 1e+19, 1e+20, 1e+21], "seebeck_coefficient_microvolt_per_K": {"300 K": [-106, null, -147, null], "600 K": [15, -141, -223, -116], "900 K": [null, null, -201, -138]}, "seebeck_coefficient_with_scattering_by_density_of_states_microvolt_per_K": {"300 K": [-21, -21, null, null], "600 K": [-46, -38, 5, 115], "900 K": [-5, -13, -14, 78]}, "conductivity_over_relaxation_time_1e18_per_ohm_m_s": {"300 K": [0.39, 1.6, null, null], "600 K": [0.93, 1.0, 4.1, 24], "900 K": [2.7, 2.5, 3.5, 20]}, "undoped_seebeck_coefficient_microvolt_per_K": {"300 K": -40, "600 K": 37, "900 K": null}, "undoped_seebeck_coefficient_with_scattering_by_density_of_states_microvolt_per_K": {"300 K": -52, "600 K": -45, "900 K": -4}, "undoped_conductivity_over_relaxation_time_1e18_per_ohm_m_s": {"300 K": 0.26, "600 K": 0.95, "900 K": 2.7}, "undoped_carriers_of_each_sign_per_cm3": {"300 K": 5e+17, "600 K": 4.8e+18, "900 K": 1.9e+19}, "fermi_level_above_the_conduction_band_bottom_eV": {"300 K": [0.07, 0.17, 0.26, 0.35], "600 K": [0.02, 0.06, 0.18, 0.33], "900 K": [-0.04, -0.02, 0.1, 0.3]}, "conductivity_mass_in_electron_masses": {"300 K": [0.087, 0.17, null, null], "600 K": [0.37, 0.43, 0.7, 1.2], "900 K": [0.85, 0.86, 0.99, 1.4]}, "seebeck_mass_in_electron_masses": {"300 K": [0.059, null, 1.3, null], "600 K": [null, null, 1.3, null], "900 K": [null, null, 1.5, 1.8]}, "highest_power_factor_over_relaxation_time_1e10_W_per_m_K2_s": {"300 K": null, "600 K": 35, "900 K": null}, "doping_at_that_power_factor_per_cm3": {"300 K": null, "600 K": 6e+20, "900 K": null}, "seebeck_coefficient_at_that_power_factor_microvolt_per_K": {"300 K": null, "600 K": -150, "900 K": null}, "gap_of_these_bands_eV": 0.0}, "ground_state": {"method": "r²SCAN+rVV10", "program": "dft", "energy_above_hull_meV_per_atom": 69, "magnetic_order": "none"}, "notes_on_the_results": {"notes": ["The bands are r²SCAN's, corrected by a fit to HSE06's own levels at 34 k-points. Near the edges the fit misses a point that is left out of it by about 8 meV, on average.", "The bands have next to no gap or overlap, against next to no gap or overlap in r²SCAN with spin–orbit coupling. A narrow gap or an overlap can change much with the method, and these results with it.", "Within 0.3 eV of their bottom, the conduction bands have minima at Γ (one valley) and at a point near k = (0.33, 0.31, 0.31) (8 valleys, 0.28 eV higher). Here k is in the reciprocal axes of the conventional cell. Valleys with a barrier of under 15 meV between them count as one. Where two bands cross, the interpolation can make the crossing look like a valley.", "The sums count the calculated bands' states within 1.2 eV of the band edges, with BoltzTraP2's limit on the Fermi function's argument (fd._FD_XMAX) set to 60. For the second set, our script finds the mean squared velocity at each energy in bins of 0.005 meV, on up to eight randomly shifted k-meshes.", "BoltzTraP2 interpolated the bands from 41 k-points that symmetry leaves distinct, and misses further points near the edges by about 2 meV. As a check, the sums were repeated with those further points in the interpolation, and on a coarser mesh of the interpolated bands, each time with other random shifts. That changes the given tables of Seebeck coefficients and conductivities by 10% or less, with a coefficient's size taken as at least 86 μV/K and at most 500. Any that it changes by over 10%, or doesn't give, is null, as is an axis's coefficient wherever its conductivity is. So is any mass or power factor that rests on one, or itself changes by over 10%, or whose best doping isn't settled.", "The undoped crystal's own electrons and holes change the coefficient by 10 μV/K or more up to 10¹⁸ per cm³ at 300 K, up to 10¹⁹ at 600 K and up to 10²⁰ at 900 K, and the second set's often at heavier doping and lower temperature too. Those values, of which some even have their sign reversed, hang on the gap, and on giving electrons and holes the same relaxation time.", "The undoped values hang on the gap, and the coefficient above all on the assumption that electrons and holes have the same relaxation time. At 600 K the two sets disagree even in its sign, so the bands alone don't settle it.", "The remaining notes are on the crystal's structure and ground state.", "Another structure of this formula, one built by analogy with a form of PbSe₂, in space group I4/mcm, lies 19 meV per atom below the crystal."]}, "run_times": {"this_property": ["r²SCAN single point, 2 runs (12 atoms): 8 s (3×3×3 k-mesh) and 11 s (5×5×5 k-mesh) on 4 vCPUs (AMD EPYC).", "r²SCAN single point with band energies, 2 runs (12 atoms, 54 k-points): 12 s (bands at 9 k-points) and 23 s (bands at 32 k-points) on 4 vCPUs (AMD EPYC).", "r²SCAN+SOC single point with band energies, 6 runs (12 atoms, 54 k-points): from 8 s (bands at 4 k-points) to 79 s (bands at 45 k-points) on 16 vCPUs, summing to 3.2 min.", "Gaussian-process model of a hybrid's correction to the bands, 3 runs: 1 s each on 4 vCPUs (Intel Xeon), summing to 3 s.", "HSE06+SOC single point with band energies, 5 runs (12 atoms, 3×3×3 k-mesh, bands at 6 k-points, light settings): 2.4 to 6.4 min each on 16 vCPUs, summing to 21 min.", "BoltzTraP2, band interpolation and Boltzmann transport, 3 runs (12 atoms, 8 bands): from 13 s (69 irreducible k-points) to 26 s (41 irreducible k-points) on 4 vCPUs (Intel Xeon), summing to 61 s.", "BoltzTraP2, band interpolation and search for valleys (12 atoms, 8 bands, 41 irreducible k-points): 3 s on 4 vCPUs (Intel Xeon).", "Together these used 6.7 vCPU-hours."]}}